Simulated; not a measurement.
{"formula": "V6WAl", "space_group": "Pm-3", "property": "relaxed structure and formation energy", "method": {"name": "r²SCAN", "program": "dft", "known_error": "On alloys and other crystals with few anions or none in our tests, it missed measured formation enthalpies by 0.05 eV per atom and volumes by 1.5% on average. Its competing phases and elements may have used any of our builds. Put on one zero, their energies agreed within 0.13 meV per atom in nine of ten, but about one magnetic run in fifty ended in another state."}, "notes": ["A learned potential took the relaxation's first steps, and DFT finished it. No distortion of lower symmetry was looked for, except any that an order of spins or orbitals brings, so the crystal may be unstable against one.", "The values with spin–orbit coupling rest on a further run, with no atom moved. All the others leave it out.", "The hull is built from a list of measured and predicted phases of these elements, in the same method. Most of those were relaxed by a learned potential and then loosely by DFT, which in a few left the potential's cell as it was.", "In our tests the cohesive energies of 22 transition metals missed by 0.4 eV per atom on average, and a compound carries its elements' errors in proportion.", "The states at the Fermi level are averaged over about 0.1 eV.", "The formation energy is relative to bcc V, bcc W and fcc Al."], "structure": {"cell": {"a": 4.804}, "sites": [["V", "6f", 0.2472, 0, 0.5], ["W", "1a", 0, 0, 0], ["Al", "1b", 0.5, 0.5, 0.5]], "relaxed_in": "r²SCAN", "before_relaxation": {"source": "a calculated one from the Alexandria database", "space_group": "Pm-3", "cell": {"a": 4.832}, "sites": [["V", "6f", 0.2477, 0, 0.5], ["W", "1a", 0, 0, 0], ["Al", "1b", 0.5, 0.5, 0.5]]}}, "values": {"formation_energy_eV_per_atom": -0.088, "energy_above_hull_meV_per_atom": 75, "cohesive_energy_eV_per_atom": 5.04, "band_gap_eV": 0.0, "states_at_fermi_level_per_eV_per_atom": 0.91, "unenhanced_sommerfeld_coefficient_mJ_per_K2_per_mol_of_atoms": 2.16, "density_g_per_cm3": 7.73, "volume_Å3_per_atom": 13.86, "magnetic_order": "none", "formation_energy_with_spin_orbit_eV_per_atom": -0.087, "band_gap_with_spin_orbit_eV": 0.0, "states_at_fermi_level_with_spin_orbit_per_eV_per_atom": 0.94, "dimensions_of_bonding": 3, "is_polar": false, "nearest_neighbours_Å": {"V–V": 2.38, "V–W": 2.68, "V–Al": 2.69}, "neighbours": {"V": "10 V (1 at 2.38, 1 at 2.43 and 8 at 2.94 Å), 2 W at 2.68 Å and 2 Al at 2.69 Å", "W": "12 V at 2.68 Å [icosahedron]", "Al": "12 V at 2.69 Å [icosahedron]"}, "lowest_mixture_of_other_formulas": [{"formula": "V3Al", "space_group": "Fm-3m", "share_of_atoms": 0.5, "formation_energy_eV_per_atom": -0.278, "structure_is_from": "our own calculations"}, {"formula": "V2W", "space_group": "P-3m1", "share_of_atoms": 0.321, "formation_energy_eV_per_atom": -0.06, "structure_is_from": "Alexandria"}, {"formula": "V9W", "space_group": "P2_1/m", "share_of_atoms": 0.179, "formation_energy_eV_per_atom": -0.027, "structure_is_by_analogy": true}], "energy_above_that_mixture_meV_per_atom": 75}, "notes_on_the_results": {"notes": ["Another structure of this formula, one from Alexandria in space group Amm2, lies 26 meV per atom below the crystal. That structure has a formation energy of −0.114 eV per atom and 13.8 Å³ per atom, and is listed with 8 atoms in its primitive cell. On its own mesh of k-points, that structure's gap is zero in r²SCAN.", "No lower state came from starting with parallel or opposed spins."]}, "run_times": {"relaxation_and_ground_state": ["The learned potential PET-OMat, first guess at the structure, which DFT may not use (8 atoms): 6 s on 4 vCPUs (AMD EPYC).", "r²SCAN single point, 8 runs (8 atoms): from 8 s (5×5×5 k-mesh, spin-polarised) to 26 s (432 k-points, spin-polarised, light settings) on 4 vCPUs (AMD EPYC), summing to 1.8 min.", "r²SCAN single point, 3 runs (16 atoms, spin-polarised, light settings): from 9 s (6×6×6 k-mesh) to 23 s (216 k-points) on 16 vCPUs (AMD EPYC), summing to 45 s.", "r²SCAN relaxation (8 atoms, 432 k-points, 4 steps): 14 s on 4 vCPUs (AMD EPYC).", "r²SCAN single point with band energies (8 atoms, 432 k-points, bands at 121 k-points): 16 s on 4 vCPUs (AMD EPYC).", "r²SCAN single point with density of states (8 atoms, 250 k-points, 2,000-point k-mesh for the density of states): 13 s on 4 vCPUs (AMD EPYC).", "r²SCAN+SOC single point with density of states (8 atoms, 250 k-points, 2,000-point k-mesh for the density of states): 13 s on 16 vCPUs (AMD EPYC).", "Together these used 26 vCPU-minutes."]}}